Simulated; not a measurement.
{"formula": "Rh6IrCu", "space_group": "P4/mmm", "property": "optical response and colour of a metal", "method": {"name": "r²SCAN", "program": "dft", "known_error": "In our tests on 21 metals, its reflectance near 633 nm missed the measured one by 4 percentage points in the median, but by 19 to 28 in copper, TiN and AuAl₂, and in an earlier test by 38 in VN."}, "notes": ["The spectrum is that of independent particles, without local fields or spin–orbit coupling. The free electrons' damping isn't calculated, but taken as 0.1 eV. The transitions between bands are smeared by 0.1 eV, and their lifetimes, which would smooth peaks and dips, are left out.", "A reflectance is a flat surface's at normal incidence, and the colour is that of its mirror reflection in daylight. They and ε are means over polarisations. The film is free-standing and has that mean ε, and the sunlight is AM1.5G. The sphere is far smaller than the wavelength, and a value for a range is a mean over photon energy.", "The lowest plasmon is taken as the first energy at which ε₁ rises through zero with an ε₂ under 2, or under 5 if that zero is sharp. The strongest peak of energy loss can lie far higher. Over 8 eV ε₁ often grazes zero, so the plasmon can be many eV wide, and another zero could have counted. Its energy hasn't been tested against measurement."], "structure": {"cell": {"a": 3.792, "c": 7.548}, "sites": [["Rh", "1a", 0, 0, 0], ["Rh", "1b", 0, 0, 0.5], ["Rh", "4i", 0, 0.5, 0.2498], ["Ir", "1c", 0.5, 0.5, 0], ["Cu", "1d", 0.5, 0.5, 0.5]], "relaxed_in": "r²SCAN", "starting_structure": "a calculated one from the Alexandria database"}, "values": {"unscreened_plasma_energy_of_free_electrons_eV": 5.72, "least_unscreened_plasma_energy_over_polarisations_eV": 4.88, "polarisation_of_plasmon_and_onset": "across c", "lowest_plasmon_eV": 8.95, "interband_onset_eV": null, "reflectance_percent": {"450 nm": 75, "550 nm": 79, "633 nm": 81, "650 nm": 81}, "permittivity_at_633_nm": {"ε1": -34, "ε2": 33}, "interband_ε2": {"0.5 eV": 213, "0.75 eV": 146, "1 eV": 126, "1.25 eV": 77, "1.5 eV": 50, "2 eV": 31, "3 eV": 16, "5 eV": 4.6}, "plasmonic_quality_−ε1/ε2_at_633_nm": 1.0, "colour_CIELAB": {"L*": 91, "a*": 0, "b*": 3, "C*": 3}, "sunlight_absorbed_by_an_opaque_piece_percent": 19, "daylight_through_a_10_nm_film_percent": 11, "width_of_hyperbolic_range_eV": 0.0, "absorption_of_a_small_sphere_in_water_um2_per_um3": {"400 to 700 nm": 7.0, "700 to 1350 nm": 1.4}, "mean_interband_ε2_from_800_to_2500_nm": 116}, "ground_state": {"method": "r²SCAN", "program": "dft", "energy_above_hull_meV_per_atom": 31, "magnetic_order": "none"}, "notes_on_the_results": {"notes": ["The free electrons' plasma energy is 5.72 eV (6.1 across c and 4.9 along c). The plasmon is given for light polarised across c, where the crystal conducts best. With the transitions between bands, the lowest plasmon lies at 8.95 eV, where that polarisation's ε₁ rises through zero and ε₂, with the free electrons' part, is 1.7.", "For light polarised across c, the ε₂ of the transitions between bands is already over 1 at 0.3 eV, the lowest energy that is looked at, so no onset is given. A clear window, in which it stays under 1 just above the plasmon, is looked for only where the plasmon lies under 5 eV.", "The absorption of a small sphere of it in water has no strong, clear peak between 0.5 and 5 eV, but rises to 86 μm² per μm³ by 5 eV. The sphere's plasmon needs ε₁ near −3.5 and a small ε₂."]}, "run_times": {"this_property": ["r²SCAN single point with independent-particle optics (8 atoms, 512 k-points, 142 bands, k·p interpolation between the k-points): 70 s on 4 vCPUs (AMD EPYC)."]}}